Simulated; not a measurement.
{"formula": "Y6FeGa2", "space_group": "P-62m", "property": "magnetocrystalline anisotropy and orbital moments", "method": {"name": "r²SCAN with spin–orbit coupling, in the projected form, by second variation, summed by tetrahedra", "program": "dft", "known_error": "On 20 ferromagnetic metals in our tests, given their measured structures and orders, it had the measured easy direction for 16 and the anisotropy constant within a factor of two for 10, but another order can reverse its sign. r²SCAN has no unique form for spins that can tilt. On 60 random magnets with small cells, in the DFT code but with smearing, older PAW data and coarser k-meshes, the spin–orbit part in its multicollinear form, which we trust less, differed from the projected form's by a median of 21%, and had the other sign for 6. In the projected form, second variation came within 10% of self-consistent runs for 56 of the 58 of those that had both."}, "notes": ["The anisotropy is for 0 K, and includes the dipolar energy. We haven't tested the orbital moments against measurements.", "An element's sites are numbered as they come in the structure.", "The remaining notes are on the crystal's structure and ground state.", "r²SCAN puts the magnetic metals Cr, Fe and Co too low in energy beside many of their compounds, so one that has been made can seem unstable, most of all where that element is among its competing phases.", "r²SCAN can give a metal moments that are too large, or that the real one lacks, and can choose the wrong order."], "caution": "Some of these results are doubtful; see the notes after them.", "structure": {"cell": {"a": 7.817, "c": 4.411}, "sites": [["Y", "3f", 0.4131, 0, 0], ["Y", "3g", 0.7497, 0, 0.5], ["Fe", "1a", 0, 0, 0], ["Ga", "2d", "1/3", "2/3", 0.5]], "relaxed_in": "r²SCAN", "starting_structure": "a calculated one from the Alexandria database"}, "values": {"anisotropy_constant_MJ_per_m3": 0.037, "anisotropy_energy_meV_per_magnetic_atom": 0.053, "easy_axis": "[210]", "hard_axis": "b", "direction_is_clear_of_the_k_point_error": true, "orbital_moments_μB": {"spins along [210]": {"Y1": -0.004, "Y2": -0.009, "Fe": 0.054}, "spins along c": {"Y1": -0.008, "Y2": -0.006, "Fe": 0.046}}}, "ground_state": {"method": "r²SCAN", "program": "dft", "energy_above_hull_meV_per_atom": 72, "magnetic_order": "antiferromagnetic"}, "notes_on_the_results": {"notes": ["In the calculated order, spins are parallel out to 4.41 Å, and opposed in 2/3 of the Fe–Fe pairs at 7.82 Å and in none at 8.82 Å. The real crystal's pattern can be another.", "Spin–orbit coupling is added to the collinear state by second variation. In r²SCAN the spin moments within atomic spheres are Y1 ±0.18 and ±0.14; Y2 ±0.29; Fe ±2.67 μB.", "The easiest direction is [210]. Spins along c cost 0.053 meV per magnetic atom more, and along b, the hardest, 0.067. The barrier between the first two is K = 0.0365 MJ/m³, to within about 0.0118 from the k-points and how they are summed. The order has less symmetry than the crystal, and this is for the domain whose spins are reversed by the shortest step along [110] and kept by that along b.", "In meV per magnetic atom, the energy along c less that along [210] is made of +0.0325 from spin–orbit coupling in second variation with smearing, +0.0102 from removing the smearing and +0.0105 from the dipolar fields between the atoms (without a sample's shape). Half the change in each element's spin–orbit energy is Y −0.1375, Fe +0.1696, Ga +0.0010. That splits what two elements cause together equally between them, and would add up to the first part if second order were exact.", "Orbital moments are means over a site's atoms, projected on orthogonalised (Löwdin) atomic orbitals, in second variation, and positive where parallel to the atom's spin.", "The elements' parts nearly cancel, so second variation may be far off a self-consistent result.", "The dipolar part is summed over the spin density of the run without spin–orbit coupling. It leaves out each atom's field on itself, taking an atom to be all the points that lie nearest to it. With touching spheres as the atoms, it would be +0.010 meV per magnetic atom, in place of +0.011.", "In its projected form, r²SCAN sees the spin density only along the direction that is being tested, so a tilt of the spins away from that direction has no exchange field.", "The finest k-mesh has 1,080 points. The directions' energies are summed on it by tetrahedra, which have no smearing but converge more slowly with the k-mesh. The density, the spin and orbital moments and the elements' shares have a Gaussian smearing of 0.1 eV. The PAW data and the cutoff, of 561 eV, are the defaults of the DFT code.", "The remaining notes are on the crystal's structure and ground state.", "In its magnetic order, a distortion strains the crystal by up to 0.3%, which is averaged out in the structure that is given."]}, "run_times": {"this_property": ["r²SCAN single point (18 atoms, 135 k-points, spin-polarised): 3.9 min on 8 vCPUs (Intel Xeon).", "NumPy and SciPy, dipolar sum over the spin density: 32 s on 8 vCPUs (Intel Xeon).", "r²SCAN single point with force-theorem magnetic anisotropy, continued from the converged state (18 atoms, 135 k-points, 1,080-point k-mesh for the non-self-consistent bands, spin-polarised): 54 min on 8 vCPUs (Intel Xeon).", "Together these used 7.8 vCPU-hours."]}}